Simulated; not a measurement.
{"material": "amorphous SiO₂/largely crystalline HfO₂ with an oxide layer of 50% Mg and 50% V, at 3.6×10¹⁴ cations/cm²", "family": "thinner and thicker dipole layers between amorphous silica and largely crystalline hafnia", "design": {"dopant": "V", "codopant": "Mg", "share": 50, "cations": 4}, "added_cations_1e14_per_cm2": {"Mg": 1.81, "V": 1.81}, "method": "Learned potentials made this structure. NEP89 quenched the two films, and PET-MAD relaxed them, and then, with every mass set to 25 u, melted the middle of the stack at 5000 K, held it at 3200 K for 4.5 ps, cooled it to 1400 K in 9 ps and then to 100 K, and relaxed it. r²SCAN at 500 eV (PAW, Γ point, dipole correction) then relaxed it for up to 12 steps, towards 0.12 eV/Å. Atoms tagged 0 stayed where the potentials put them, and those tagged 2 moved as one body. The undoped stacks' and crystalline oxides' values were calculated beforehand in the DFT code, with the same PAW files. A threshold shift is the vacuum step of a blank, which is the same stack with a layer of HfO₂, less this stack's. The blank's layer has as many cations as this one. What HSE06 adds to the blank is taken from a blank with eight. No cell was tested for whether bonds still join the silica to the hafnia.", "check_against_measurements": "At this dose the method failed its check. With La, Al and Y, mean shifts from the blank were 0.165 V off, where predicting no shift gives 0.166, though the three came out in the measured order. From the stack with no layer, which wasn't the check's zero, they were 0.05 V off. The measured values were interpolated or scaled from other doses, and the other elements and quantities are unchecked at this one. Measured with Mg alone, in other stacks: −0.2 V (Ritzenthaler et al., ICICDT 2015) and −0.5 V (Sato et al., VLSI Symposium 2008), both at unknown doses. No measured shift was compared for V.", "limits": "There is no silicon channel, gate metal or fixed charge, and the layer was put at the interface by hand. The potentials have no explicit long-range electrostatics. PET-MAD's energies favour large dipoles more than r²SCAN's do, so it probably exaggerates differences between layers. The slab's free faces can set its gap. The melt's height is fixed by an assumed volume for each oxide, which the added thickness mostly repeats.", "note": "This is one small glass. Its step scatters from glass to glass by 0.6 to 1.2 V, depending on the layer, so only the mean of many is a prediction. A state's shares are as the DFT code divides it among the atoms, and another division would give other shares.", "zero_of_the_shifts": "The blank only adds HfO₂ to HfO₂, which should shift nothing, yet its vacuum step lies 0.21 ± 0.05 V from that of the stack with no layer, for an unknown cause. So the zero of these shifts is unsure by about that much, and those from the blank were mostly more negative than the measured ones. This layer's mean shift is negative from the blank and positive from the stack with no layer, so the calculation doesn't show which way it moves a threshold.", "threshold_shift_of_all_cells_V": {"mean": -0.188, "standard_error": 0.069, "cells": 125, "mean_from_the_stack_with_no_layer": 0.022}, "r2SCAN": {"vacuum_step_hafnia_less_silica_eV": -0.507, "slab_gap_eV": 1.963, "highest_filled_state_shares": {"Si": 0.0, "O": 0.96, "Hf": 0.04, "V": 0.0, "Mg": 0.0}, "lowest_empty_state_shares": {"Si": 0.01, "O": 0.28, "Hf": 0.03, "V": 0.68, "Mg": 0.0}, "threshold_shift_V": -1.3, "largest_force_left_eV_per_angstrom": 0.04, "dopants": {"Mg": {"effective_coordination_number": 3.81, "oxygen_bond_angstrom": 2.027, "share_of_its_oxygens_on_Si": 0.86, "share_of_its_oxygens_on_Hf": 0.14}, "V": {"effective_coordination_number": 3.62, "oxygen_bond_angstrom": 1.706, "share_of_its_oxygens_on_Si": 0.12, "share_of_its_oxygens_on_Hf": 0.62}}, "Si_O_Si_bridges": 43, "oxygens_on_one_Si": 10, "O_O_bonds": 0}, "structure_from_the_learned_potentials": {"cell_angstrom": [10.5, 10.5, 28.0], "elements": "Si O O Si O O Si O O O O O O O O O O O Si Si O Si O O O O Si Si O O Si O O Si Si O Si O Si Si O O O O Si Si O O O O O O O Si Si O O O Si Si Si O O Si O O O Si O O O Si O Hf Hf O Hf O O O Hf O O Hf O O O O O O Hf Hf Hf O O O O Hf O Hf Hf O O Hf Hf O O Hf O Hf Hf O Hf O Hf O Hf O O O O O Hf O O Hf O O O Hf O O O O O O O O O O O Hf O Hf V O O O Mg O O O Mg V O", "tags": "11011001011100100110111101100100010001010000011110010010001101101000101011122212211221222112121122221112122112222112111122112212112121122122111211111111111", "positions_angstrom": [[5.377, 9.206, 11.016], [3.253, 6.452, 10.094], [6.627, 9.704, 5.551], [9.129, 2.659, 11.894], [7.008, 7.995, 13.49], [6.718, 4.893, 7.745], [4.509, 2.993, 8.458], [5.87, 2.959, 9.366], [7.6, 8.615, 7.843], [10.26, 1.979, 12.898], [3.602, 4.642, 12.115], [9.158, 7.483, 9.626], [5.556, 5.339, 5.408], [1.045, 4.351, 6.069], [4.238, 9.763, 10.016], [8.348, 3.036, 8.409], [1.243, 9.675, 5.682], [7.622, 4.871, 10.203], [2.556, 5.564, 11.274], [0.204, 8.68, 6.459], [4.854, 7.988, 11.947], [6.698, 1.13, 12.582], [1.188, 10.476, 13.023], [1.005, 8.654, 10.585], [4.457, 6.346, 7.528], [7.916, 1.595, 11.648], [5.693, 7.031, 12.965], [7.862, 9.688, 6.628], [9.864, 2.401, 6.372], [1.421, 4.585, 10.64], [4.021, 10.445, 8.568], [7.293, 3.114, 5.96], [2.915, 6.08, 5.435], [0.885, 3.16, 10.048], [3.371, 5.82, 8.59], [4.822, 3.277, 6.879], [7.117, 3.914, 8.989], [5.77, 2.309, 13.237], [1.555, 5.878, 6.324], [7.828, 5.283, 11.759], [3.652, 4.265, 9.008], [3.831, 10.454, 5.448], [1.917, 5.953, 7.906], [3.85, 1.557, 8.658], [6.113, 4.17, 6.407], [1.359, 1.479, 12.49], [6.677, 8.612, 10.286], [4.658, 5.883, 16.875], [5.802, 10.478, 11.943], [1.891, 1.73, 6.301], [5.171, 9.845, 7.586], [1.578, 1.923, 10.912], [8.015, 0.734, 7.117], [0.844, 2.901, 6.805], [8.661, 7.522, 13.587], [9.223, 9.119, 5.95], [2.683, 10.059, 7.732], [0.941, 3.118, 8.419], [10.318, 8.717, 9.586], [8.012, 8.639, 9.396], [2.395, 0.167, 6.246], [4.811, 6.389, 14.133], [6.349, 5.733, 12.248], [8.362, 2.306, 6.938], [9.067, 9.845, 9.795], [4.749, 7.971, 5.529], [0.517, 7.113, 6.067], [4.431, 6.442, 5.914], [9.645, 8.761, 13.284], [0.293, 8.938, 8.066], [9.844, 3.031, 10.516], [5.069, 9.499, 5.987], [4.872, 7.287, 19.019], [3.817, 3.988, 17.046], [9.141, 3.683, 16.726], [3.587, 9.075, 20.772], [4.704, 7.326, 21.061], [6.07, 0.323, 22.534], [10.062, 7.177, 18.669], [3.586, 5.58, 20.773], [4.702, 0.325, 21.059], [5.099, 3.389, 15.468], [8.417, 3.966, 12.486], [7.368, 9.069, 22.162], [3.587, 2.077, 20.771], [7.383, 7.299, 18.718], [8.838, 5.572, 20.773], [6.114, 2.069, 20.575], [8.512, 0.319, 22.584], [7.796, 2.079, 17.215], [6.407, 9.492, 15.07], [2.119, 9.073, 22.166], [4.047, 7.432, 15.722], [3.263, 3.827, 22.585], [2.084, 7.169, 15.256], [4.946, 3.962, 18.695], [8.512, 3.818, 22.583], [4.702, 3.828, 21.059], [8.517, 7.321, 22.59], [7.364, 2.068, 22.16], [4.018, 3.459, 13.615], [10.029, 0.732, 18.743], [2.845, 4.557, 14.929], [2.117, 2.076, 22.161], [3.778, 0.317, 17.453], [0.821, 3.826, 22.535], [8.839, 9.069, 20.772], [8.638, 6.932, 17.15], [7.641, 5.15, 17.338], [9.956, 7.321, 21.064], [9.952, 3.82, 21.06], [0.868, 9.064, 20.582], [7.367, 5.57, 22.162], [10.07, 3.822, 18.886], [6.021, 8.871, 18.465], [3.268, 7.328, 22.592], [1.207, 2.062, 18.341], [8.79, 6.472, 12.338], [4.68, 8.942, 14.532], [5.021, 0.188, 18.909], [6.115, 9.067, 20.578], [6.075, 7.321, 22.535], [6.034, 5.704, 18.508], [4.18, 8.876, 17.129], [6.071, 3.824, 22.533], [2.116, 5.576, 22.165], [5.658, 0.563, 16.089], [0.864, 2.069, 20.577], [7.742, 10.055, 18.22], [6.687, 2.217, 15.37], [6.115, 5.571, 20.577], [9.145, 10.404, 15.969], [0.865, 5.57, 20.579], [0.346, 5.266, 14.221], [2.132, 4.232, 18.108], [3.263, 0.327, 22.584], [8.836, 2.068, 20.769], [3.054, 2.138, 16.94], [0.825, 7.32, 22.54], [0.821, 0.325, 22.535], [6.731, 8.208, 16.504], [0.619, 5.461, 18.524], [2.111, 0.32, 18.417], [9.953, 0.32, 21.06], [1.815, 5.816, 14.185], [8.804, 7.1, 15.12], [1.931, 6.552, 12.469], [8.235, 3.351, 15.036], [9.814, 0.094, 14.047], [2.569, 2.208, 13.304], [7.419, 0.576, 13.982], [0.078, 2.31, 16.725], [0.975, 8.609, 12.426], [8.811, 0.598, 17.514], [10.151, 5.45, 16.767]]}, "structure_after_r2SCAN": {"cell_angstrom": [10.5, 10.5, 28.0], "elements": "Si O O Si O O Si O O O O O O O O O O O Si Si O Si O O O O Si Si O O Si O O Si Si O Si O Si Si O O O O Si Si O O O O O O O Si Si O O O Si Si Si O O Si O O O Si O O O Si O Hf Hf O Hf O O O Hf O O Hf O O O O O O Hf Hf Hf O O O O Hf O Hf Hf O O Hf Hf O O Hf O Hf Hf O Hf O Hf O Hf O O O O O Hf O O Hf O O O Hf O O O O O O O O O O O Hf O Hf V O O O Mg O O O Mg V O", "tags": "11011001011100100110111101100100010001010000011110010010001101101000101011122212211221222112121122221112122112222112111122112212112121122122111211111111111", "positions_angstrom": [[5.335, 9.188, 10.991], [3.222, 6.469, 10.076], [6.627, 9.704, 5.551], [9.047, 2.67, 11.875], [6.924, 8.004, 13.401], [6.718, 4.893, 7.745], [4.509, 2.993, 8.458], [5.868, 2.966, 9.365], [7.6, 8.615, 7.843], [10.163, 1.971, 12.877], [3.422, 4.721, 12.164], [9.152, 7.513, 9.649], [5.556, 5.339, 5.408], [1.045, 4.351, 6.069], [4.194, 9.728, 9.989], [8.348, 3.036, 8.409], [1.243, 9.675, 5.682], [7.636, 4.868, 10.193], [2.443, 5.636, 11.242], [0.204, 8.68, 6.459], [4.787, 7.97, 11.894], [6.58, 1.162, 12.543], [1.106, 10.484, 13.037], [0.974, 8.751, 10.594], [4.457, 6.346, 7.528], [7.808, 1.643, 11.618], [5.627, 7.017, 12.908], [7.862, 9.688, 6.628], [9.864, 2.401, 6.372], [1.345, 4.622, 10.594], [4.021, 10.445, 8.568], [7.293, 3.114, 5.96], [2.915, 6.08, 5.435], [0.83, 3.175, 10.044], [3.371, 5.82, 8.59], [4.822, 3.277, 6.879], [7.117, 3.914, 8.989], [5.616, 2.327, 13.172], [1.555, 5.878, 6.324], [7.796, 5.294, 11.754], [3.652, 4.265, 9.008], [3.831, 10.454, 5.448], [1.917, 5.953, 7.906], [3.85, 1.557, 8.658], [6.113, 4.17, 6.407], [1.268, 1.479, 12.484], [6.652, 8.605, 10.275], [4.399, 5.788, 16.821], [5.736, 10.494, 11.867], [1.891, 1.73, 6.301], [5.171, 9.845, 7.586], [1.511, 1.937, 10.913], [8.015, 0.734, 7.117], [0.844, 2.901, 6.805], [8.565, 7.558, 13.584], [9.223, 9.119, 5.95], [2.683, 10.059, 7.732], [0.941, 3.118, 8.419], [10.298, 8.759, 9.587], [7.993, 8.649, 9.401], [2.395, 0.167, 6.246], [4.765, 6.341, 14.073], [6.297, 5.742, 12.163], [8.362, 2.306, 6.938], [9.034, 9.874, 9.766], [4.749, 7.971, 5.529], [0.517, 7.113, 6.067], [4.431, 6.442, 5.914], [9.562, 8.78, 13.272], [0.293, 8.938, 8.066], [9.789, 3.042, 10.511], [5.069, 9.499, 5.987], [4.503, 7.231, 18.951], [3.496, 3.942, 16.998], [8.849, 3.642, 16.722], [3.204, 9.022, 20.722], [4.322, 7.274, 21.011], [5.686, 0.271, 22.483], [9.713, 7.114, 18.666], [3.203, 5.527, 20.722], [4.319, 0.272, 21.008], [4.84, 3.284, 15.475], [8.376, 3.983, 12.496], [6.985, 9.016, 22.111], [3.204, 2.025, 20.72], [7.026, 7.268, 18.665], [8.454, 5.52, 20.722], [5.731, 2.017, 20.524], [8.129, 0.266, 22.533], [7.521, 2.008, 17.19], [6.347, 9.443, 15.055], [1.736, 9.021, 22.115], [4.078, 7.44, 15.682], [2.88, 3.774, 22.534], [2.096, 7.228, 15.127], [4.587, 3.914, 18.664], [8.129, 3.765, 22.532], [4.319, 3.775, 21.008], [8.134, 7.268, 22.539], [6.982, 2.016, 22.109], [3.882, 3.485, 13.611], [9.68, 0.662, 18.688], [2.654, 4.545, 14.903], [1.734, 2.023, 22.11], [3.436, 0.292, 17.397], [0.438, 3.773, 22.484], [8.456, 9.016, 20.722], [8.328, 6.871, 17.164], [7.345, 5.086, 17.345], [9.573, 7.268, 21.014], [9.569, 3.768, 21.009], [0.485, 9.011, 20.531], [6.984, 5.517, 22.111], [9.754, 3.784, 18.83], [5.629, 8.824, 18.433], [2.886, 7.275, 22.541], [0.891, 2.038, 18.297], [8.741, 6.472, 12.377], [4.646, 8.949, 14.428], [4.67, 0.149, 18.857], [5.732, 9.014, 20.527], [5.692, 7.268, 22.485], [5.703, 5.646, 18.472], [3.81, 8.876, 17.064], [5.688, 3.771, 22.483], [1.734, 5.523, 22.114], [5.494, 0.465, 16.049], [0.481, 2.017, 20.526], [7.416, 9.909, 18.038], [6.444, 2.148, 15.34], [5.732, 5.518, 20.526], [8.872, 10.36, 15.885], [0.482, 5.517, 20.529], [0.229, 5.52, 14.237], [1.805, 4.168, 18.066], [2.88, 0.274, 22.533], [8.453, 2.015, 20.719], [2.717, 2.102, 16.868], [0.442, 7.268, 22.49], [0.438, 0.273, 22.484], [6.201, 8.001, 16.419], [0.323, 5.426, 18.488], [1.793, 0.302, 18.398], [9.57, 0.267, 21.009], [1.755, 5.882, 14.11], [8.569, 7.279, 15.167], [1.786, 6.645, 12.378], [7.948, 3.35, 15.026], [9.711, 0.103, 14.04], [2.455, 2.219, 13.307], [7.268, 0.597, 13.94], [-0.227, 2.245, 16.674], [0.904, 8.612, 12.434], [8.505, 0.512, 17.444], [9.842, 5.417, 16.732]]}, "run_times": ["melt and quench of 2 cells with the learned potential PET-MAD, 64 runs (155 atoms): 1,816 to 5,618 s each on 4 vCPUs (AMD EPYC, Intel Xeon).", "r²SCAN relaxation, 128 runs (155 atoms): 90 to 798 s each on 16 vCPUs (AMD EPYC, Intel Xeon).", "HSE06 single point, 4 runs (155 atoms): 434 to 780 s each on 16 vCPUs (AMD EPYC)."]}